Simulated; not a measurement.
{"property": "capture of carriers at a defect's level", "host": "wurtzite AlN", "formula": "AlN", "space_group": "P6_3mc", "defect": "Y on a site of Al next to Zr on a site of Al", "symbol": "Y_Al–Zr_Al", "level": "(0/-1)", "method": "Every value is calculated by DFT, and not measured, in our plane-wave PAW DFT code. Each is under its method's name: the screened hybrid HSE06; DD-r²SCAN, which is r²SCAN with a share of 1/ε∞ = 0.236 of unscreened exact exchange; the middle-range hybrid HISS; or plain r²SCAN, whose gap is too narrow. The cell has 160 sites, on r²SCAN's lattice, with one mean-value k-point and smooth cutoffs centred on 480 eV (HSE06 and HISS) and 510 eV (DD-r²SCAN and r²SCAN). Each charge's start came from a search of many sites, shapes and spins in r²SCAN and HSE06, on an earlier build. HSE06 relaxed those starts. To find two states that a downhill path joins, one charge's structure is then given the other charge and relaxed. Each method relaxed both states at those spins, and followed each along the line through the minima, with closed shells kept unpolarised. Lower electronic states were searched for at both minima's structures, and not at the other points. The points take a looser SCF tolerance than the default, which moved a test's energy by under 0.2 meV. Where the carrier leaves its orbital on the defect, the difference of the two curves is extended as a straight line. Levels have Kumagai and Oba's correction (Phys. Rev. B 89, 195205), and count from that method's own band edges. The ions beyond the cell are added, as a second vibration that a point charge displaces, to the relaxation energies, Huang–Rhys factors, light, barriers and cross-sections. Cross-sections follow Alkauskas, Yan and Van de Walle (Phys. Rev. B 90, 075202), on each method's anharmonic curves. All take HSE06's electron–phonon coupling with the bands within 26 meV of the edge, uncorrected for the cell's charge, and a point charge's Sommerfeld factor at HSE06's harmonic mean mass. That analysis is by our own code. There is no spin–orbit coupling, dispersion term, vibrational entropy or narrowing of the gap by vibrations.", "lab_check": {"result": "This kind missed most of the marks that were set before it was compared with measurements. Only its levels passed. The figures are HSE06's, mostly for Si, Ge and GaN, and no gate oxide or silicon nitride was checked.", "levels": "Passed in HSE06 and DD-r²SCAN, and missed in the other two. 55 of 57 were found, and missed by 0.13 eV on average (10% of the gap), and by up to 0.67. DD-r²SCAN's missed by 0.13, HISS's by 0.18 and r²SCAN's by 0.28. Differences within a host missed by 0.14 eV, which is 90% of their mean size, though those over 0.2 eV had the right sign in 93% of pairs. The only three in oxides (Ga₂O₃ and ZnO) were all about 0.4 eV too shallow (34 to 71% of their depth). HSE06's gaps of GaN and AlN are 8% too narrow, and the other hybrids' 5 to 16% too wide. Oxides' gaps may be further off.", "relaxation_energies": "Missed. 20 were too large by 0.17 eV on average (53% of the measured mean), as an offset and not a factor, and the other hybrids' were larger still. In GaN about 0.07 eV of that comes from how the measured ones are defined. Changes within a host were good to 28%, and those over 0.1 eV had the right sign in 96% of pairs. Ten phonon energies were 37% too low, largely as they leave out the ions beyond the cell.", "light": "Missed. All 16 energies were too low, by 0.45 eV on average (17%; DD-r²SCAN's missed by 12% and HISS's by 11%) and by up to 1.3 in ZnO, though changes over 0.2 eV within a host all had the right sign. Ten widths in GaN were within 11% on average, but their order was unreliable.", "cross_sections": "Missed badly. 30 of 44 got a value. The 16 that release under three times their relaxation energy were off by a median factor of 10, and by up to 10⁵. The other 14 were off by a median factor of about 6,000, and by up to 10¹⁰ or more, nearly all too low, as were all 7 at attractive centres.", "barriers": "Missed. The cross-sections' own had a value for only 11, which missed by 0.02 eV on average, or as much as their size. Of the 16 classical barriers on the curves, 8 were under 0.1 eV, and the rest were 0.12 to 2.3 eV. So a high barrier or a small cross-section here doesn't show that the real capture is slow."}, "known_error": "A random sample, of 69 levels of 25 defects, was repeated in HSE06 in a cell about twice as large, at one k-point. In gaps over 2 eV the levels moved by 0.3% of the gap on average, the relaxation energies by 1.5% of their mean and the barriers by 5% of theirs. In narrower gaps those were 1.3%, 7% and 27%, the last mostly in a few cases. Cross-sections typically moved under twofold, but at worst by over 10⁵ (in Ge). By the later, fuller set of those repeats, about one in nine distances between the minima, and one in seven Huang–Rhys factors, moved by 10% or more. Searching 26 crossings in all coordinates changed their barriers by about 20% of their mean, and lowered 5 by over 0.1 eV. In a small cell, VASP's HSE06 repeated 172 sums of the two relaxation energies to 0.3% of their mean in the wider gaps, and to 0.5% in the narrower. In one more it ended in another electronic state, and was 55% higher. A barrier that rests on an extended curve is rough. Searching 61 defects again, with three times the random moves, found a lower state at 7 of their 183 stable charges (4%).", "definitions": "Q is the mass-weighted distance along the straight line from the higher charge's minimum (x = 0) to the lower's (x = 1). A charge's relaxation energy is its energy at the other's structure above its own minimum. Its phonon energy is from the cell's curvature along Q about that minimum, and its Huang–Rhys factor counts the phonons in its relaxation. A barrier on the curves is the least classical energy at which the two states meet, with the carrier at its band's edge. Tunnelling or a crossing off the line can make a real activation energy far lower, and a repulsive centre's field adds to it. Marcus's is (released − λ)²/4λ, for the mean relaxation energy λ, where the two are within twofold. A capture is inverted if it releases more than the final charge's relaxation energy. Light's energies are vertical ones, between the level and that band's edge. They're given where they lie in the gap and both charges keep the carrier on the defect, and don't show that it glows. A width is at half height, for a Gaussian. It takes one vibration along the line for all those in the cell, and so is narrower than they would give wherever soft and stiff ones both take part. A cross-section is for direct capture by many phonons alone, into one final structure, and is the coefficient over √(3kT/m), with the density-of-states mass. It leaves out capture through excited or hydrogen-like states, other vibrations, Auger capture and light, so a real one can be far larger. The carrier is taken to be in its band, though many oxides trap holes by themselves. A host's atom between the sites, with an empty site beside it, has sometimes just swung aside by about 1 Å, with its bonds whole. A small v is a vacancy.", "notes_with_values_in_HSE06_unless_they_name_another_method": ["Some of these results are doubtful; see the notes after them."], "band_gap_eV": {"HSE06": 5.59, "DD-r²SCAN": 6.65, "HISS": 6.62, "r²SCAN": 4.91}, "level_above_valence_band_eV": {"HSE06": 5.01, "DD-r²SCAN": 5.53, "HISS": 5.58, "r²SCAN": 4.41}, "distance_between_the_minima_u½Å": {"HSE06": 1.85, "DD-r²SCAN": 1.86, "HISS": 1.92, "r²SCAN": 1.78}, "longest_move_of_an_atom_Å": {"HSE06": 0.13, "DD-r²SCAN": 0.13, "HISS": 0.13, "r²SCAN": 0.13}, "part_of_each_relaxation_energy_from_ions_beyond_the_cell_eV": 0.2, "states": [{"charge": 0, "net_spin_μB": 1, "structure_in_HSE06": "One Y lies on a 4-fold site of Al, with 5 N at 2.16 to 2.93 Å. One Zr lies on a 4-fold site of Al, with 5 N at 2.05 to 2.73 Å. Those two atoms are 3.15 Å apart.", "relaxation_energy_eV": {"HSE06": 0.75, "DD-r²SCAN": 0.81, "HISS": 0.82, "r²SCAN": 0.74}, "phonon_energy_meV": {"HSE06": 35, "DD-r²SCAN": 37, "HISS": 36, "r²SCAN": 37}, "Huang_Rhys_factor": {"HSE06": 17.0, "DD-r²SCAN": 18.0, "HISS": 19.0, "r²SCAN": 17.0}}, {"charge": -1, "net_spin_μB": 2, "structure_in_HSE06": "One Y lies 0.30 Å from a 4-fold site of Al, with 5 N at 2.17 to 2.89 Å. One Zr lies on a 4-fold site of Al, with 5 N at 2.10 to 2.74 Å. Those two atoms are 2.95 Å apart.", "relaxation_energy_eV": {"HSE06": 0.72, "DD-r²SCAN": 0.8, "HISS": 0.8, "r²SCAN": 0.72}, "phonon_energy_meV": {"HSE06": 38, "DD-r²SCAN": 40, "HISS": 39, "r²SCAN": 39}, "Huang_Rhys_factor": {"HSE06": 16.0, "DD-r²SCAN": 17.0, "HISS": 17.0, "r²SCAN": 15.0}}], "electron_capture": {"reaction": "Y_Al–Zr_Al(0) + e⁻ → Y_Al–Zr_Al(-1)", "centre": "neutral", "energy_released_eV": {"HSE06": 0.59, "DD-r²SCAN": 1.12, "HISS": 1.04, "r²SCAN": 0.5}, "barrier_rests_on_an_extended_curve_in": "DD-r²SCAN and HISS", "barrier_on_the_curves_eV": {"HSE06": 0.01, "DD-r²SCAN": 0.03, "HISS": 0.02, "r²SCAN": 0.02}, "Marcus's_barrier_eV": {"HSE06": 0.01, "DD-r²SCAN": 0.03, "HISS": 0.02, "r²SCAN": 0.02}, "emitted_light_eV": {"DD-r²SCAN": 0.32, "HISS": 0.24}, "absorbed_light_that_frees_the_carrier_eV": {"HSE06": 1.33, "DD-r²SCAN": 1.92, "HISS": 1.85, "r²SCAN": 1.25}, "doubts_on_the_cross_section": "The coupling along the line is very weak, as it is where symmetry forbids it, so other vibrations, or a band just past the edge, may carry the capture.", "direct_multiphonon_cross_section_at_300_K_cm²": {"HSE06": 1.3e-18, "DD-r²SCAN": 8.5e-19, "HISS": 1.3e-18, "r²SCAN": 8.3e-19}, "its_range_among_the_hybrids_in_decades": 0.2, "in_HSE06": {"coupling_eV_per_u½Å": 0.0006, "coupling_taken_at": "Y_Al–Zr_Al(-1)", "Sommerfeld_factor_at_300_K": 1.0, "coefficient_at_300_K_cm³_per_s": 2.8e-11, "cross_section_cm²": {"150 K": 2.1e-18, "450 K": 9.6e-19}, "its_activation_energy_near_300_K_eV": -0.02}}, "hole_capture": {"reaction": "Y_Al–Zr_Al(-1) + h⁺ → Y_Al–Zr_Al(0)", "centre": "attractive", "energy_released_eV": {"HSE06": 5.01, "DD-r²SCAN": 5.53, "HISS": 5.58, "r²SCAN": 4.41}, "barrier_rests_on_an_extended_curve_in": "HSE06, DD-r²SCAN, HISS and r²SCAN", "barrier_on_the_curves_eV": {"HSE06": "over 2.5", "DD-r²SCAN": "over 2.5", "HISS": "over 2.5", "r²SCAN": "over 2.5"}, "Marcus's_barrier_eV": {"HSE06": "over 2.5", "DD-r²SCAN": "over 2.5", "HISS": "over 2.5", "r²SCAN": "over 2.5"}, "emitted_light_eV": {"HSE06": 4.26, "DD-r²SCAN": 4.72, "HISS": 4.76, "r²SCAN": 3.66}, "its_width_at_0_K_eV": {"HSE06": 0.49, "DD-r²SCAN": 0.51, "HISS": 0.51, "r²SCAN": 0.49}, "absorbed_light_that_frees_the_carrier_eV": {"DD-r²SCAN": 6.33, "HISS": 6.38}, "doubts_on_the_cross_section": "In HSE06 the capture releases over three times its relaxation energy, where one vibration gives far too little, and other routes usually take over. An attractive centre often captures much faster through its hydrogen-like states.", "direct_multiphonon_cross_section_at_300_K_cm²": {"HSE06": "under 1e-24", "DD-r²SCAN": "under 1e-24", "HISS": "under 1e-24", "r²SCAN": "under 1e-24"}, "in_HSE06": {"coupling_eV_per_u½Å": 0.0004, "coupling_taken_at": "Y_Al–Zr_Al(0)", "Sommerfeld_factor_at_300_K": 16.0}}, "agreement_between_methods": {"the_level_lies": {"in the gap's upper half": "HSE06, DD-r²SCAN, HISS and r²SCAN"}, "the_lower_barrier_on_the_curves_is": {"the electron's": "HSE06, DD-r²SCAN, HISS and r²SCAN"}, "the_electron's_capture_is": {"not inverted": "HSE06 and r²SCAN", "inverted": "DD-r²SCAN and HISS"}, "the_hole's_capture_is": {"inverted": "HSE06, DD-r²SCAN, HISS and r²SCAN"}, "range_of_λ_among_the_hybrids_as_percent_of_its_mean": 10}, "atoms_in_HSE06": {"orbital_that_takes_the_carrier": "By Löwdin's projections at x = 0.5 and one k-point, which can make like atoms differ, it has 42% on Zr1 (mostly d) and 17% on Y1 (mostly d), and 3% on the half of the atoms that is furthest from the defect.", "bonds_and_near_distances_that_change_most_Å_from_0_to_-1": ["Y1–Zr1 3.15 → 2.95", "N7–Y1 2.230 → 2.309", "N3–Zr1 2.136 → 2.204", "N2–Zr1 2.057 → 2.109", "N1–Zr1 2.053 → 2.103", "N4–Y1 2.932 → 2.892", "Al1–N3 1.825 → 1.791"], "columns": "atom | place at x = 0, in Å from the defect's middle | move to x = 1, in Å | moments at x = 0 and 1, in μB | Bader charges likewise", "nearest_atoms": ["Y1 | 0.80 0.47 1.28 | -0.05 -0.03 -0.12 | 0.11 0.33 | 1.94 1.81", "Zr1 | -0.80 -0.47 -1.28 | 0.08 0.05 0.02 | 0.51 0.82 | 2.00 1.70", "N1 | -2.48 0.62 -1.71 | -0.01 -0.01 0.01 | 0.01 0.03 | -2.31 -2.36", "N2 | -0.71 -2.48 -1.71 | -0.02 0.00 0.01 | 0.01 0.03 | -2.31 -2.36", "N3 | -1.04 -0.60 0.84 | -0.08 -0.05 0.05 | 0.05 0.08 | -2.22 -2.25", "N4 | 1.03 0.60 -1.64 | 0.06 0.04 -0.06 | 0.05 0.06 | -2.36 -2.41", "N5 | 2.61 -0.58 0.75 | 0.03 0.00 0.02 | 0.01 0.03 | -2.36 -2.39", "N6 | 0.81 2.57 0.75 | 0.02 0.03 0.02 | 0.01 0.03 | -2.36 -2.39", "N7 | 0.81 0.47 3.51 | -0.01 -0.01 -0.04 | 0.00 0.01 | -2.37 -2.39", "Al1 | -0.80 -2.31 1.46 | -0.01 -0.02 0.01 | 0.01 0.03 | 2.48 2.48"]}, "curves_in_HSE06": {"columns": "x | Q in u½Å | the cell's energy in eV above its own minimum, of Y_Al–Zr_Al(0) | of Y_Al–Zr_Al(-1). Brackets mark a point that the curve leaves out, as one charge's electrons are changing their state there or before it, and a dash one that wasn't obtained.", "points": ["-2.38 | -4.39 | 2.613 | –", "-1.74 | -3.21 | 1.402 | –", "-1.12 | -2.06 | 0.588 | (1.788)", "-0.52 | -0.96 | 0.131 | (1.078)", "0.00 | 0.00 | 0.000 | 0.519", "0.25 | 0.46 | 0.032 | 0.302", "0.50 | 0.92 | 0.131 | 0.138", "0.75 | 1.38 | 0.301 | 0.035", "1.00 | 1.85 | 0.546 | 0.000", "1.50 | 2.77 | 1.271 | 0.151", "1.99 | 3.67 | 2.297 | 0.613", "2.48 | 4.57 | (3.454) | 1.411", "2.98 | 5.49 | – | 2.612"]}, "host_crystal": {"primitive_cell_Å": ["3.1071 0.0000 0.0000", "-1.5536 2.6908 0.0000", "0.0000 0.0000 4.9789"], "supercell_matrix": [[-4, 0, 0], [1, -2, 2], [2, 5, 0]], "nearest_image_Å": 12.4, "means_over_directions_in_r²SCAN": {"optical_permittivity": 4.24, "static_permittivity": 8.23, "mean_longitudinal_optical_phonon_meV": 113}, "masses_of_one_band_and_valley_in_HSE06": {"electron": {"density_of_states": 0.3, "harmonic_mean": 0.3}, "hole": {"density_of_states": 1.6, "harmonic_mean": 0.64}}}, "notes_on_the_results": {"notes_with_values_in_HSE06_unless_they_name_another_method": ["This Y_Al–Zr_Al(-1) lies 0.07 eV above the lowest that was found at that charge, and so is metastable. The level between the two charges' lowest states is at 4.94 eV from the valence band's edge."]}, "run_times": ["HSE06 relaxation and search for lower electronic states in our DFT code, 4 runs (160 atoms): 21 to 35 s each on one H100.", "HSE06 in our DFT code: both charges' relaxations, the points of both curves, and the searches for lower electronic states (160 atoms): 166 s on one H100.", "HSE06 relaxation of the perfect supercell, and band edges in the primitive cell, in our DFT code (160 atoms): 16 s on one H200.", "HSE06 electron–phonon couplings with the band edges in our DFT code (160 atoms): 106 s on one H100.", "DD-r²SCAN in our DFT code: both charges' relaxations, the points of both curves, and the searches for lower electronic states (160 atoms): 236 s on one H100.", "DD-r²SCAN relaxation of the perfect supercell, and band edges in the primitive cell, in our DFT code (160 atoms): 17 s on one H200.", "HISS in our DFT code: both charges' relaxations, the points of both curves, and the searches for lower electronic states (160 atoms): 231 s on one H100.", "HISS relaxation of the perfect supercell, and band edges in the primitive cell, in our DFT code (160 atoms): 34 s on one H200.", "r²SCAN in our DFT code: both charges' relaxations, the points of both curves, and the searches for lower electronic states (160 atoms): 536 s on 32 vCPUs (Intel Xeon 6975P-C).", "r²SCAN relaxation of the perfect supercell, and band edges in the primitive cell, in our DFT code (160 atoms): 12 s on one H200."]}